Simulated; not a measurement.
{"property": "how strain changes a hop's barrier", "host": "wurtzite GaN", "formula": "GaN", "defect": "Sc on a site of Ga paired with a vacancy of Ga", "symbol": "Sc_Ga–v_Ga", "method": "Plane-wave PAW DFT, in a supercell of 156 sites with one k-point away from Γ, Gaussian smearing of 0.01 eV and no symmetry, at 0 K and without vibrations, dispersion or spin–orbit coupling. The starts are the lowest form and the highest saddle of the lowest path for long-range travel that a search with elastic bands had found in r²SCAN, without strain and with an older build. That path keeps the vacancy within 4.5 Å of the guest. r²SCAN relaxed the atoms to 0.005 eV/Å without strain, and to 0.01 at each strain of the series. The saddle, to twice those forces, came from a minimum-mode search that tested its curvature and order once but not its ends, and was mostly followed by relaxations across that mode and our own Newton steps along it. HSE06 and PBEsol each moved the atoms again, without strain. Each method has its own lattice and elastic constants, and its cutoff's middle is 570 eV in r²SCAN, 510 eV in HSE06 and 510 eV in PBEsol. Each relaxed cell was searched for lower electronic states. A strained one starts from the unstrained structure and magnetic order, so another form may come lower under strain. Dipoles come from the stress less the perfect supercell's, averaged over the defect's own symmetry. Charged formation energies have Kumagai and Oba's correction, with r²SCAN's static permittivity and its slope in the strain. Their dipoles take the band edge's own slope, in place of the program's estimated offset. A barrier is a plain difference of energies.", "known_error": "This kind missed its check against measurements. The main methods missed five measured migration volumes, all small, by 93% of their mean size on average. Only one was in a host with a gap, germanium, where r²SCAN has the right sign but over twice the size. No saddle's anisotropy was checked. A migration volume can depend on the supercell's size, mostly in oxides and Ge. In r²SCAN a larger supercell changed 13 of 77 migration volumes by over 10% and 0.5 Å³, with a median of 19% among those. Ten of them were among the 32 in oxides, and two among the five in Ge.", "definitions": "Strain and stress are positive in tension. The conventional cell's a lies along x and its b in the plane of x and y, and tensors are listed as xx, yy, zz, yz, xz and xy. The elastic dipole is minus the formation energy's slope in the strain, with the atoms' chemical potentials fixed. The relaxation volume is that energy's slope in the pressure, where 1 Å³ is 6.24 meV/GPa. It's the crystal's change of volume at a fixed number of sites. An atom's listed neighbours are only its nearest, and may leave out bonds that are over about a tenth longer. So these volumes and the series leave out the new site that a vacancy's atom may take elsewhere, which its formation volume and enthalpy would include. A charged defect's values depend on where its electrons go, and have the Fermi level tied to the valence band's top unless they name the conduction band. Where a strain splits either edge, dipoles and slopes take its mean. The barrier is the saddle's energy over the lowest form's, which needn't lie beside it, and leaves out the defect's formation. The migration dipole is the saddle's less the mean over the lowest form's orientations, and a positive migration volume means that pressure raises the barrier. Under biaxial strain the crystal is a film on the named plane with a free face, and under uniaxial stress a bar along the named direction with free sides, both by linear elasticity. Slopes are for the printed orientation under each equivalent plane or direction. The series takes at each sign the one that lowers the energy most, as if the defect could turn, and does so for the form and the saddle separately, so it gives the easiest copy of this hop, which needn't be enough for long-range travel. The barrier's slopes hold only while a strain splits the lowest form's orientations by less than kT.", "notes": ["Another saddle on the path lay within 0.15 eV of this one, and could become the highest under strain.", "Another form lay within 0.15 eV of the lowest, and could fall below it under strain.", "Another path's top lay within 0.15 eV of this saddle, and could come lower under strain.", "This charge needn't be the stable one at a given Fermi level.", "Without strain, one such path runs only within one plane, or any equivalent one, and the search found none as low that spreads further."], "host_crystal": {"space_group": "P6_3mc", "a_b_c_Å": {"r²SCAN": [3.184, 3.184, 5.184], "HSE06": [3.185, 3.185, 5.178], "PBEsol": [3.183, 3.183, 5.185]}, "volume_per_atom_Å3": {"r²SCAN": 11.38, "HSE06": 11.37, "PBEsol": 11.37}, "bulk_modulus_GPa": {"r²SCAN": 196, "HSE06": 199, "PBEsol": 189}, "elastic_constants_in_r²SCAN_GPa": {"C11": 362, "C12": 133, "C13": 94, "C33": 400, "C44": 98, "C66": 115}, "band_gap_eV": {"r²SCAN": 2.37, "HSE06": 3.22, "PBEsol": 1.89}, "gap_under_pressure_meV_per_GPa": {"r²SCAN": 35.7, "HSE06": 38.6, "PBEsol": 34.9}}, "lowest_form": {"charge": -3, "net_spin_μB": 0, "structure_in_r²SCAN": {"point_group_within_0.1_Å": "m", "in_words": "One Sc has 1 N at 1.93 Å and 3 N at 2.09 to 2.18 Å, and lies 0.22 Å from a site of Ga, which in the perfect crystal has 4 neighbours at a mean 1.95 Å. A site of Ga, which in the perfect crystal has 4 neighbours at a mean 1.95 Å, is empty, with 4 N at 2.13 to 2.17 Å from its middle.", "nearest_atoms_Å": ["Sc -0.78 0.45 1.19", "N 0.89 -0.51 0.98", "N -0.81 2.48 0.72", "N -2.55 -0.54 0.72", "N -0.99 0.57 -1.80", "N 0.78 -2.46 -1.88", "N 2.53 0.56 -1.88", "N -0.84 0.48 3.37"]}, "Bader_charges_and_volumes_in_r²SCAN": "Sc +1.88 e and 9.5 Å³; the perfect host's Ga +1.67 e and 9.2 Å³; the perfect host's N -1.67 e and 13.6 Å³", "elastic_dipole_eV": {"r²SCAN": [11.4, 11.9, 9.7, -0.7, 1.2, 0.3], "HSE06": [13.3, 13.6, 10.9, -0.7, 1.2, 0.3], "PBEsol": [10.2, 10.5, 9.1, -0.6, 1.0, 0.3]}, "relaxation_volume_Å3": {"r²SCAN": 9.0, "HSE06": 10.1, "PBEsol": 8.4}, "relaxation_volume_with_the_Fermi_level_at_the_conduction_band_Å3": {"r²SCAN": -8.1, "HSE06": -8.4, "PBEsol": -8.4}}, "saddle": {"charge": -3, "net_spin_μB": 0, "structure_in_r²SCAN": {"point_group_within_0.1_Å": "1", "in_words": "One Sc has 4 N at 2.01 to 2.09 Å, and lies on a site of Ga, which in the perfect crystal has 4 neighbours at a mean 1.95 Å. One Ga lies between the sites, with 1 N at 1.79 Å. A site of Ga, which in the perfect crystal has 4 neighbours at a mean 1.95 Å, is empty, with 4 N at 1.96 to 2.12 Å from its middle. A site of Ga, which in the perfect crystal has 4 neighbours at a mean 1.95 Å, is empty, with 4 N at 1.98 to 2.13 Å from its middle.", "nearest_atoms_Å": ["Ga 0.35 0.20 -0.43", "Sc -1.71 -0.36 1.83", "N 1.65 -0.47 -1.47", "N 0.01 -1.20 1.25", "N -1.69 -0.23 -1.25", "N -0.21 2.28 -1.32", "N 1.37 1.35 1.28", "N -1.77 1.62 1.23", "N -3.41 -1.36 1.23", "N -1.72 -0.38 3.93", "N -0.11 -3.31 -1.38", "N 3.22 2.46 -1.40"]}, "Bader_charges_and_volumes_in_r²SCAN": "Sc +1.88 e and 9.4 Å³; Ga +1.63 e and 9.8 Å³", "elastic_dipole_eV": {"r²SCAN": [11.1, 2.5, 11.8, 1.0, -2.2, -6.4], "HSE06": [12.8, 3.9, 12.6, 1.1, -2.2, -6.5], "PBEsol": [9.8, 1.5, 10.9, 0.9, -2.0, -6.1]}, "relaxation_volume_Å3": {"r²SCAN": 6.9, "HSE06": 7.9, "PBEsol": 6.3}, "relaxation_volume_with_the_Fermi_level_at_the_conduction_band_Å3": {"r²SCAN": -10.2, "HSE06": -10.7, "PBEsol": -10.5}}, "hop": {"largest_moves_between_its_ends": "Ga by (-1.5, -2.7, 0.0) Å", "barrier_eV": {"r²SCAN": 2.26, "HSE06": 2.33, "PBEsol": 2.1}, "migration_dipole_eV": {"r²SCAN": [-0.5, -9.1, 2.1, 1.0, -2.2, -6.4], "HSE06": [-0.6, -9.5, 1.8, 1.1, -2.2, -6.5], "PBEsol": [-0.5, -8.7, 1.8, 0.9, -2.0, -6.1]}, "migration_volume_Å3": {"r²SCAN": -2.0, "HSE06": -2.2, "PBEsol": -2.1}, "slopes_of_the_barrier": {"meV_per_%_of_biaxial_strain": {"(0 0 1)": {"r²SCAN": 106, "HSE06": 109, "PBEsol": 101}}, "meV_per_%_of_strain_under_uniaxial_stress": {"[1 0 0]": {"r²SCAN": -22, "HSE06": -22, "PBEsol": -21}, "[1 1 0]": {"r²SCAN": 137, "HSE06": 141, "PBEsol": 131}, "[0 1 0]": {"r²SCAN": -9, "HSE06": -8, "PBEsol": -9}}}, "classical_rates_with_an_assumed_prefactor_of_1e13_per_s": {"at_400_°C": {"log10_of_hops_per_s": {"r²SCAN": -3.9, "HSE06": -4.5, "PBEsol": -2.7}, "factor_at_1_GPa_of_pressure": {"r²SCAN": 1.2, "HSE06": 1.3, "PBEsol": 1.3}, "range_of_the_methods_in_decades": 1.7}, "at_1000_°C": {"log10_of_hops_per_s": {"r²SCAN": 4.1, "HSE06": 3.8, "PBEsol": 4.7}, "factor_at_1_GPa_of_pressure": {"r²SCAN": 1.1, "HSE06": 1.1, "PBEsol": 1.1}, "range_of_the_methods_in_decades": 0.9}}}, "agreement_of_the_methods": "Each of the defect's volumes and slopes has 3 methods. Of the 9 that aren't close to zero, they agree on every sign, and their range is a median 7% of the largest size.", "series_in_r²SCAN": {"hydrostatic_pressure": {"volume_change_%": [-1.5, 0.0, 1.5], "pressure_GPa": [3.05, 0.0, -2.84], "lowest_form": {"mean_distance_from_Sc_to_its_3_nearest_N_Å": [2.026, 2.034, 2.042], "mean_distance_from_an_empty_site_of_Ga_to_its_neighbours_Å": [2.111, 2.145, 2.178]}, "saddle": {"mean_distance_from_Sc_to_its_4_nearest_N_Å": [2.049, 2.058, 2.066], "mean_distance_from_an_empty_site_of_Ga_to_its_neighbours_less_any_that_has_left_its_site_Å": [2.019, 2.04, 2.061]}, "barrier_eV": [2.218, 2.255, 2.292]}, "biaxial_strain_on_(0 0 1)": {"strain_%": [-2.0, -1.0, 0.0, 1.0, 2.0], "stress_GPa": [-9.67, -4.67, 0.0, 4.32, 8.31], "volume_change_per_unit_strain": 1.53, "lowest_form": {"mean_distance_from_Sc_to_its_3_nearest_N_Å": [2.01, 2.021, 2.034, 2.047, 2.062], "mean_distance_from_an_empty_site_of_Ga_to_its_neighbours_Å": [2.073, 2.109, 2.145, 2.179, 2.214]}, "saddle": {"mean_distance_from_Sc_to_its_4_nearest_N_Å": [2.039, 2.048, 2.058, 2.068, 2.079], "mean_distance_from_an_empty_site_of_Ga_to_its_neighbours_less_any_that_has_left_its_site_Å": [1.994, 2.017, 2.04, 2.064, 2.089]}, "barrier_eV": [2.036, 2.147, 2.255, 2.357, 2.45]}, "uniaxial_stress_along_[1 0 0]_unless_another_is_named": {"strain_%": [-1.0, 0.0, 1.0], "stress_GPa": [-3.1, 0.0, 2.98], "volume_change_per_unit_strain": 0.52, "lowest_form": {"direction": ["[1 0 0]", null, "[1 1 0]"], "mean_distance_from_Sc_to_its_3_nearest_N_Å": [2.03, 2.034, 2.038], "mean_distance_from_an_empty_site_of_Ga_to_its_neighbours_Å": [2.132, 2.145, 2.157]}, "saddle": {"direction": ["[1 1 0]", null, "[1 0 0]"], "mean_distance_from_Sc_to_its_4_nearest_N_Å": [2.055, 2.058, 2.062], "mean_distance_from_an_empty_site_of_Ga_to_its_neighbours_less_any_that_has_left_its_site_Å": [2.032, 2.04, 2.048]}, "barrier_eV": [2.119, 2.255, 2.236]}}, "run_times": ["r²SCAN relaxation and search for lower states of the perfect supercell, in the DFT code (156 atoms): 181 s on 8 vCPUs (AMD EPYC).", "r²SCAN relaxation and search for lower states, in the DFT code (155 atoms): 221 s on 8 vCPUs (AMD EPYC).", "r²SCAN relaxations and searches for lower states under strain of the perfect supercell, in the DFT code, 4 runs (156 atoms): 207 to 513 s each on 8 vCPUs (AMD EPYC).", "r²SCAN relaxations and searches for lower states under strain, in the DFT code (155 atoms): 1,805 s on 8 vCPUs (Intel Xeon).", "r²SCAN saddle search and search for lower states, in the DFT code (155 atoms): 756 s on 8 vCPUs (AMD EPYC).", "r²SCAN saddle searches and searches for lower states under strain, in the DFT code (155 atoms): 1,617 s on 8 vCPUs (AMD EPYC).", "HSE06 relaxation and search for lower states of the perfect supercell, in the DFT code (156 atoms): 30 s on one H200.", "HSE06 relaxation and search for lower states, in the DFT code (155 atoms): 27 s on one H200.", "HSE06 saddle search and search for lower states, in the DFT code (155 atoms): 26 s on one H200.", "PBEsol relaxation and search for lower states of the perfect supercell, in the DFT code (156 atoms): 77 s on 8 vCPUs (AMD EPYC).", "PBEsol relaxation and search for lower states, in the DFT code (155 atoms): 115 s on 8 vCPUs (Intel Xeon).", "PBEsol saddle search and search for lower states, in the DFT code (155 atoms): 288 s on 8 vCPUs (Intel Xeon)."]}